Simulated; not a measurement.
{"formula": "RuIrZnGa", "space_group": "F-43m", "property": "Bader charges", "method": {"name": "r²SCAN, with Bader's analysis of the density", "program": "our DFT code", "known_error": "In our tests on over 100 crystals, our DFT code's and VASP's mean charges of an element differed by 0.01 e in the median, and by about 0.3 e at most, in perchlorates, where our DFT code's match a calculation with all the electrons."}, "notes": ["A Bader charge is not an oxidation state: in a salt it's usually smaller, and in an alloy it also counts how the atoms share the space.", "Our own script averages the atoms' charges, and gives any maximum of the density on a bond between two like atoms of a non-metal or metalloid to those atoms.", "Electrons between the atoms, as in an electride, count as an atom's unless the density has a maximum there.", "The values leave out spin–orbit coupling."], "caution": "The crystal's structure or ground state is in some doubt; see the notes after the results.", "structure": {"cell": {"a": 6.002}, "sites": [["Ru", "4a", 0, 0, 0], ["Ir", "4b", 0.5, 0.5, 0.5], ["Zn", "4c", 0.25, 0.25, 0.25], ["Ga", "4d", 0.75, 0.75, 0.75]], "relaxed_in": "r²SCAN", "starting_structure": "a calculated one from the Alexandria database"}, "values": {"mean_charges_e": {"Ru": -0.3, "Ir": -0.94, "Zn": 0.53, "Ga": 0.7}, "mean_basin_volumes_Å3": {"Ru": 15.6, "Ir": 18.3, "Zn": 9.8, "Ga": 10.3}}, "ground_state": {"method": "r²SCAN", "program": "our DFT code", "energy_above_hull_meV_per_atom": 73, "magnetic_order": "ferromagnetic", "kind_of_order_is_decided_in_this_method": false}, "notes_on_the_results": {"notes": ["The remaining notes are on the crystal's structure and ground state.", "The magnetic order is undecided, since the lowest states are too close to rank with confidence. DFT often gives a metal weak moments that the real one lacks, so this one's may not be real.", "The moments vanish in a run with spin–orbit coupling, so the magnetic order that is given may exist only without it."]}, "run_times": {"this_property": ["Our DFT code, r²SCAN single point with Bader charges (4 atoms, 16×16×16 k-mesh, spin-polarised): 83 s on 4 vCPUs (AMD EPYC)."]}}